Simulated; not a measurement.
{"material": "amorphous SiO₂/largely crystalline HfO₂ with an oxide layer of 75% Ge and 25% Sr", "family": "dipole layers between amorphous silica and largely crystalline hafnia", "design": {"dopant": "Ge", "codopant": "Sr", "share": 25}, "added_cations_1e14_per_cm2": {"Ge": 5.44, "Sr": 1.81}, "method": "Learned potentials made this structure. NEP89 quenched the two films, and PET-MAD relaxed them, and then, with every mass set to 25 u, melted the middle of the stack at 5000 K, held it at 3200 K for 4.5 ps, cooled it to 1400 K in 9 ps and then to 100 K, and relaxed it. r²SCAN at 500 eV (PAW, Γ point, dipole correction) then relaxed it for up to 12 steps, towards 0.12 eV/Å. Atoms tagged 0 stayed where the potentials put them, and those tagged 2 moved as one body. The undoped stacks' and crystalline oxides' values were calculated beforehand in the DFT code, with the same PAW files. A threshold shift is the vacuum step of a blank, which is the same stack with a layer of HfO₂, less this stack's.", "check_against_measurements": "This method missed its check: for six elements, differences between mean shifts were 0.32 V off, where 0.25 was allowed and predicting no change gives 0.44. That supports a large change's direction, and not its size. The other quantities are unchecked. No measured shift was compared for Ge. Measured with Sr alone, in other stacks: the most negative of five caps of unknown dose (Kirsch et al., Applied Physics Letters, 2008), whose shifts were 0.25 to 0.6 V in size (Sivasubramani et al., VLSI Symposium 2007).", "limits": "There is no silicon channel, gate metal or fixed charge, and the layer was put at the interface by hand. The potentials have no explicit long-range electrostatics. PET-MAD's energies favour large dipoles more than r²SCAN's do, so it probably exaggerates differences between layers. The slab's free faces can set its gap. The melt's height is fixed by an assumed volume for each oxide, which the added thickness mostly repeats.", "note": "This is one small glass. Its step scatters from glass to glass by 0.6 to 1.2 V, depending on the layer, so only the mean of many is a prediction. A state's shares are as the DFT code divides it among the atoms, and another division would give other shares.", "zero_of_the_shifts": "The blank only adds HfO₂ to HfO₂, which should shift nothing, yet its vacuum step lies 0.26 ± 0.05 V from that of the stack with no layer, for an unknown cause. So the zero of these shifts is unsure by about that much, and those from the blank were mostly more negative than the measured ones.", "threshold_shift_of_all_cells_V": {"mean": -0.5, "standard_error": 0.07, "cells": 128, "mean_from_the_stack_with_no_layer": -0.235}, "r2SCAN": {"vacuum_step_hafnia_less_silica_eV": -1.223, "slab_gap_eV": 3.921, "highest_filled_state_shares": {"O": 0.95, "Si": 0.01, "Hf": 0.02, "Sr": 0.0, "Ge": 0.02}, "lowest_empty_state_shares": {"O": 0.6, "Si": 0.05, "Hf": 0.08, "Sr": 0.02, "Ge": 0.25}, "threshold_shift_V": 0.121, "largest_force_left_eV_per_angstrom": 0.074, "dopants": {"Ge": {"effective_coordination_number": 4.03, "oxygen_bond_angstrom": 1.769, "share_of_its_oxygens_on_Si": 0.29, "share_of_its_oxygens_on_Hf": 0.48}, "Sr": {"effective_coordination_number": 4.92, "oxygen_bond_angstrom": 2.595, "share_of_its_oxygens_on_Si": 0.2, "share_of_its_oxygens_on_Hf": 0.7}}, "Si_O_Si_bridges": 44, "oxygens_on_one_Si": 8, "O_O_bonds": 0}, "structure_from_the_learned_potentials": {"cell_angstrom": [10.5, 10.5, 29.0], "elements": "O Si O Si O O Si Si O Si O Si O O O O Si O O O O Si Si O O O Si O O O O O Si O O O O Si O O O O Si O O Si Si Si O O O Si O O Si O O O O O O Si Si O O O O O Si Si Si Si O O O O O Hf O Hf O Hf O O O O Hf O O O Hf O O O Hf Hf O O O O O Hf O O O Hf O O O O O Hf Hf Hf Hf Hf Hf O O Hf O O O O Hf Hf O Hf O O Hf O Hf O O O O Hf Hf Hf O O O O Sr O Ge Ge Ge O O O O O O Ge O Ge O O O Ge Sr O O O", "tags": "1100011110000011101010000110011010101000100101000000110010011111111111001212111211112212122112111112212212221221121221222122121222221111221212111111111111111111111111", "positions_angstrom": [[2.464, 10.416, 13.21], [6.893, 2.385, 11.323], [5.775, 4.204, 5.569], [0.482, 7.724, 6.212], [7.397, 4.171, 7.579], [2.782, 3.709, 9.976], [5.719, 10.028, 11.129], [5.254, 7.296, 12.384], [6.476, 3.601, 12.345], [7.151, 4.893, 6.132], [1.87, 5.605, 8.447], [2.647, 4.184, 8.458], [4.549, 8.046, 6.47], [10.038, 4.964, 7.444], [6.814, 2.592, 9.7], [7.461, 5.423, 10.323], [6.429, 6.536, 9.777], [0.224, 9.252, 5.668], [7.604, 7.655, 9.645], [6.677, 8.81, 7.583], [5.941, 1.042, 11.793], [1.114, 0.074, 6.12], [10.056, 5.0, 5.812], [2.691, 8.866, 8.373], [0.391, 0.531, 7.488], [8.714, 5.032, 12.377], [1.888, 3.687, 11.326], [0.072, 7.45, 7.788], [1.223, 1.496, 5.339], [10.088, 5.858, 9.941], [0.273, 1.031, 12.137], [8.544, 4.627, 5.308], [2.835, 9.166, 9.991], [0.797, 4.043, 5.332], [2.476, 2.337, 12.066], [3.434, 2.932, 5.623], [6.904, 10.068, 10.024], [5.918, 7.465, 7.101], [4.088, 4.281, 7.722], [10.306, 6.548, 5.33], [8.517, 7.418, 14.303], [8.363, 1.619, 7.674], [0.286, 5.98, 8.468], [0.305, 3.361, 11.029], [2.669, 10.062, 6.174], [7.247, 4.864, 13.14], [9.507, 0.617, 8.296], [7.537, 9.067, 8.928], [5.611, 6.534, 8.393], [2.092, 7.518, 6.16], [8.942, 9.605, 8.401], [4.738, 3.371, 6.526], [8.442, 2.103, 11.696], [9.875, 1.265, 9.708], [7.131, 2.637, 8.063], [1.788, 3.089, 7.586], [7.477, 4.745, 14.722], [5.706, 2.26, 7.296], [6.842, 6.506, 6.164], [9.088, 7.456, 11.723], [4.387, 9.602, 10.324], [9.939, 1.973, 11.136], [9.615, 7.892, 13.221], [5.797, 8.92, 12.384], [2.041, 5.138, 12.044], [5.247, 6.879, 10.818], [2.262, 7.849, 10.781], [2.074, 10.497, 10.574], [1.866, 0.802, 11.986], [8.879, 5.98, 11.043], [1.808, 2.898, 5.948], [3.081, 8.616, 6.808], [4.088, 10.186, 18.052], [2.174, 8.904, 23.688], [9.142, 0.386, 19.867], [5.674, 8.902, 23.684], [5.789, 5.261, 19.957], [0.392, 6.674, 19.599], [2.22, 7.771, 19.601], [3.924, 2.505, 23.25], [5.576, 2.939, 16.491], [3.913, 1.19, 19.534], [2.109, 6.59, 15.767], [2.238, 2.498, 20.018], [3.927, 3.974, 21.859], [7.426, 3.973, 21.868], [6.027, 3.955, 18.235], [2.182, 6.462, 23.632], [6.131, 8.639, 15.836], [0.423, 3.977, 21.872], [7.423, 2.5, 23.255], [3.742, 7.204, 12.989], [5.614, 0.054, 20.095], [9.173, 6.46, 23.64], [3.972, 6.604, 19.527], [0.564, 1.267, 19.541], [2.988, 4.225, 15.902], [7.267, 10.336, 18.053], [2.182, 5.261, 20.075], [2.177, 3.653, 23.68], [7.428, 1.248, 21.669], [5.734, 8.935, 17.739], [3.932, 6.503, 21.674], [0.416, 1.251, 21.674], [7.716, 7.787, 17.647], [5.676, 5.092, 22.156], [0.421, 9.223, 21.874], [7.427, 6.501, 21.677], [7.325, 5.389, 17.699], [3.922, 9.223, 21.868], [9.172, 3.652, 23.688], [7.35, 6.673, 15.799], [2.04, 3.83, 18.551], [3.925, 7.754, 23.261], [2.252, 9.178, 18.042], [0.424, 7.756, 23.268], [9.174, 5.093, 22.164], [2.219, 10.461, 19.937], [5.675, 1.209, 23.62], [7.424, 7.753, 23.264], [3.923, 1.248, 21.668], [6.299, 6.255, 13.049], [7.426, 9.22, 21.87], [5.675, 6.459, 23.634], [9.164, 9.341, 18.078], [0.422, 2.505, 23.258], [0.845, 5.416, 17.984], [5.675, 10.336, 22.151], [0.426, 6.504, 21.682], [9.172, 8.904, 23.692], [2.172, 10.34, 22.157], [5.671, 3.651, 23.681], [7.581, 6.578, 19.417], [5.732, 7.721, 19.396], [5.453, 2.51, 19.542], [9.22, 5.428, 20.02], [2.172, 1.213, 23.625], [9.172, 10.34, 22.158], [7.215, 1.24, 19.539], [2.177, 5.093, 22.158], [8.318, 1.267, 14.796], [9.17, 1.21, 23.631], [3.823, 7.578, 17.602], [3.912, 5.061, 18.098], [8.972, 3.368, 16.312], [3.221, 2.271, 17.766], [2.13, 6.898, 12.278], [2.194, 0.314, 14.925], [9.593, 0.1, 14.793], [5.309, 6.043, 15.859], [9.725, 9.512, 13.395], [9.535, 5.85, 16.057], [0.421, 7.87, 17.673], [0.604, 1.068, 15.027], [0.517, 10.343, 18.128], [3.682, 5.974, 16.427], [9.316, 9.541, 16.134], [3.883, 2.753, 16.189], [0.715, 7.327, 13.231], [7.683, 2.78, 18.372], [9.248, 7.956, 19.657], [0.543, 6.462, 16.56], [6.148, 0.253, 14.558], [3.639, 1.397, 15.086], [2.318, 9.527, 16.028], [0.345, 2.756, 18.248]]}, "structure_after_r2SCAN": {"cell_angstrom": [10.5, 10.5, 29.0], "elements": "O Si O Si O O Si Si O Si O Si O O O O Si O O O O Si Si O O O Si O O O O O Si O O O O Si O O O O Si O O Si Si Si O O O Si O O Si O O O O O O Si Si O O O O O Si Si Si Si O O O O O Hf O Hf O Hf O O O O Hf O O O Hf O O O Hf Hf O O O O O Hf O O O Hf O O O O O Hf Hf Hf Hf Hf Hf O O Hf O O O O Hf Hf O Hf O O Hf O Hf O O O O Hf Hf Hf O O O O Sr O Ge Ge Ge O O O O O O Ge O Ge O O O Ge Sr O O O", "tags": "1100011110000011101010000110011010101000100101000000110010011111111111001212111211112212122112111112212212221221121221222122121222221111221212111111111111111111111111", "positions_angstrom": [[2.598, 10.135, 12.978], [6.931, 2.262, 11.302], [5.775, 4.204, 5.569], [0.482, 7.724, 6.212], [7.397, 4.171, 7.579], [2.806, 3.642, 9.947], [5.748, 9.946, 11.16], [5.41, 7.167, 12.389], [6.498, 3.517, 12.249], [7.151, 4.893, 6.132], [1.87, 5.605, 8.447], [2.647, 4.184, 8.458], [4.549, 8.046, 6.47], [10.038, 4.964, 7.444], [6.846, 2.529, 9.689], [7.535, 5.373, 10.206], [6.482, 6.497, 9.743], [0.224, 9.252, 5.668], [7.619, 7.653, 9.642], [6.677, 8.81, 7.583], [5.982, 0.953, 11.805], [1.114, 0.074, 6.12], [10.056, 5.0, 5.812], [2.691, 8.866, 8.373], [0.391, 0.531, 7.488], [8.806, 4.844, 12.223], [1.976, 3.558, 11.332], [0.072, 7.45, 7.788], [1.223, 1.496, 5.339], [10.167, 5.752, 9.927], [0.339, 0.923, 12.142], [8.544, 4.627, 5.308], [2.871, 9.081, 9.992], [0.797, 4.043, 5.332], [2.568, 2.179, 12.015], [3.434, 2.932, 5.623], [6.901, 10.046, 10.025], [5.918, 7.465, 7.101], [4.088, 4.281, 7.722], [10.306, 6.548, 5.33], [8.766, 7.145, 14.228], [8.363, 1.619, 7.674], [0.286, 5.98, 8.468], [0.379, 3.263, 11.09], [2.669, 10.062, 6.174], [7.376, 4.682, 13.03], [9.507, 0.617, 8.296], [7.537, 9.067, 8.928], [5.611, 6.534, 8.393], [2.092, 7.518, 6.16], [8.942, 9.605, 8.401], [4.738, 3.371, 6.526], [8.477, 1.983, 11.715], [9.894, 1.244, 9.71], [7.131, 2.637, 8.063], [1.788, 3.089, 7.586], [7.771, 4.421, 14.548], [5.706, 2.26, 7.296], [6.842, 6.506, 6.164], [9.199, 7.315, 11.665], [4.411, 9.513, 10.376], [9.99, 1.888, 11.167], [9.81, 7.68, 13.142], [5.929, 8.799, 12.374], [2.207, 4.989, 12.066], [5.329, 6.761, 10.828], [2.371, 7.73, 10.772], [2.056, 10.407, 10.471], [1.925, 0.662, 11.913], [8.938, 5.866, 10.974], [1.808, 2.898, 5.948], [3.081, 8.616, 6.808], [4.542, 9.619, 17.765], [2.692, 8.236, 23.392], [9.644, -0.233, 19.572], [6.192, 8.234, 23.388], [6.307, 4.611, 19.686], [0.888, 6.061, 19.312], [2.682, 7.166, 19.367], [4.443, 1.836, 22.954], [6.032, 2.352, 16.205], [4.394, 0.597, 19.247], [2.569, 6.049, 15.45], [2.744, 1.893, 19.722], [4.445, 3.306, 21.564], [7.945, 3.305, 21.572], [6.502, 3.376, 17.969], [2.701, 5.793, 23.337], [6.501, 8.113, 15.767], [0.942, 3.309, 21.576], [7.942, 1.832, 22.959], [3.905, 7.066, 12.992], [6.137, -0.607, 19.754], [9.692, 5.792, 23.344], [4.42, 5.98, 19.267], [1.072, 0.677, 19.267], [3.363, 3.652, 15.74], [7.776, 9.831, 17.752], [2.668, 4.628, 19.772], [2.696, 2.985, 23.384], [7.947, 0.58, 21.373], [6.227, 8.442, 17.687], [4.451, 5.834, 21.378], [0.935, 0.583, 21.378], [8.178, 7.266, 17.493], [6.195, 4.423, 21.86], [0.94, 8.554, 21.579], [7.946, 5.832, 21.382], [7.783, 4.839, 17.439], [4.441, 8.554, 21.572], [9.691, 2.983, 23.392], [7.664, 6.254, 15.643], [2.509, 3.228, 18.231], [4.444, 7.085, 22.965], [2.73, 8.58, 17.773], [0.942, 7.088, 22.972], [9.693, 4.424, 21.868], [2.732, 9.84, 19.658], [6.194, 0.54, 23.324], [7.943, 7.084, 22.968], [4.442, 0.579, 21.373], [6.492, 6.124, 13.01], [7.945, 8.552, 21.574], [6.194, 5.79, 23.338], [9.666, 8.781, 17.865], [0.941, 1.836, 22.962], [1.335, 4.843, 17.644], [6.194, 9.668, 21.855], [0.945, 5.835, 21.387], [9.691, 8.235, 23.396], [2.691, 9.671, 21.861], [6.19, 2.982, 23.385], [8.084, 5.964, 19.177], [6.182, 7.08, 19.192], [5.95, 1.884, 19.246], [9.723, 4.788, 19.714], [2.691, 0.544, 23.329], [9.691, 9.672, 21.862], [7.72, 0.679, 19.256], [2.696, 4.425, 21.862], [8.763, 0.972, 14.813], [9.689, 0.541, 23.335], [4.222, 6.974, 17.381], [4.421, 4.457, 17.84], [9.459, 3.001, 16.138], [3.701, 1.663, 17.485], [2.317, 6.747, 12.257], [2.589, -0.156, 14.736], [10.009, -0.207, 14.716], [5.686, 5.493, 15.608], [9.901, 9.301, 13.256], [10.002, 5.388, 15.708], [0.902, 7.303, 17.405], [1.053, 0.682, 14.975], [1.028, 9.763, 17.872], [4.09, 5.428, 16.197], [9.793, 9.096, 15.945], [4.334, 2.209, 15.919], [0.888, 7.124, 13.194], [8.174, 2.242, 18.126], [9.77, 7.339, 19.423], [1.008, 5.937, 16.241], [6.652, -0.165, 14.661], [4.084, 0.856, 14.825], [2.749, 8.986, 15.746], [0.809, 2.181, 18.003]]}, "run_times": ["melt and quench of 2 cells with the learned potential PET-MAD, 64 runs (166 atoms): 2,012 to 7,295 s each on 4 vCPUs (AMD EPYC, Intel Xeon).", "r²SCAN relaxation, 128 runs (166 atoms): 103 to 1,021 s each on 16 vCPUs (AMD EPYC, Intel Xeon).", "HSE06 single point, 4 runs (166 atoms): 735 to 802 s each on 16 vCPUs (AMD EPYC, Intel Xeon)."]}